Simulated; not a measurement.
{"material": "La(111) on Ga₂O₃(100) (β-gallia structure)", "family": "metal films on ceramics with which they would react", "design": {"metal": "La(111)", "substrate": "Ga2O3(100)"}, "interface": "La(111) on Ga₂O₃(100) (β-gallia structure)", "metal_structure": "fcc", "model": "A clean film on a clean face, at 0 K. It is strained to a common cell with at least six of its atoms to a layer, and never to a smaller one or a multiple of that, even where the two lattices match, so it usually meets the face at many different sites. The work of adhesion is the work to part them, or twice the metal's surface energy if that is less. The contact angle follows from it by the Young–Dupré equation.", "method": "r²SCAN+rVV10 with PAW at 450 eV, in the DFT code. The learned potential PET-MAD searched for the face's reconstruction and the film's placing, and DFT relaxed the lowest that it found, with the ceramic's lower half held and the film's outer layers rigid. There is no dipole correction. The metal's surface energy is for the film's own strain, by r²SCAN+rVV10, with its own PAW datasets and a smooth cutoff centred on 300 eV. The crystal was strained in the plane as the film is, and its planes' spacing was relaxed. A slab of eight such planes, with one cell in the plane and so no room to reconstruct, was relaxed along its normal, and counted from that crystal. Left free, its planes had moved sideways by under 0.5 Å. With no strain that method gives 0.86 J/m², against 0.85 at 450 eV in the DFT code. Each material's crystal, the ceramic's surface energy and an insulator's band edges were calculated once beforehand, and aren't among this design's timed runs. The crystals and edges are from the DFT code, and a surface energy whose method isn't given above is from the DFT code.", "check_against_measurements": {"summary": "This method failed its check. On 45 pairs that would react, changes in the work of adhesion were 1.3 J/m² from those of liquid drops, mostly read at second hand, where 0.45 was allowed and predicting none gives 0.94. Under half of the large changes had the right sign. The drops' works were divided by 0.78, for temperature. A real drop lies on the products of its reaction, while this film lies on the unreacted crystal. The angle was not scored, and the height and any barrier are unchecked.", "properties": {}}, "warnings": ["A barrier below about 1 eV may be no barrier at all, since r²SCAN's Fermi level stops near its own conduction edge, which lies up to 0.8 eV below HSE06's."], "caution": "Some of these results are doubtful; see the notes after them.", "work_of_adhesion_J_per_m2": 1.53, "work_to_part_J_per_m2": 1.53, "work_to_part_before_sides_relax_J_per_m2": 2.4, "work_to_part_by_PET_MAD_J_per_m2": 1.28, "given_back_as_sides_relax_J_per_m2": {"film": 0.13, "ceramic": 0.75}, "contact_angle_degrees": 46, "metal_surface_energy_J_per_m2": 0.9, "ceramic_surface_energy_mean_of_both_faces_J_per_m2": 0.88, "first_layer_above_highest_ceramic_atom_angstrom": 2.27, "first_layer_to_nearest_ceramic_atom": {"La–O": {"least_angstrom": 2.37, "mean_angstrom": 2.56, "film_atoms": 13, "film_atoms_near_the_least": 10, "near_means_within_angstrom": 0.35}, "La–Ga": {"least_angstrom": 3.1, "mean_angstrom": 3.23, "film_atoms": 13, "film_atoms_near_the_least": 13, "near_means_within_angstrom": 0.35}}, "in_the_top_angstrom_of_a_cell_of_the_bare_face": "2 O and 2 Ga", "area_angstrom2": 140.6, "film_principal_strains": [-0.0359, -0.0533], "angle_as_laid_between_film_shortest_in_plane_bond_and_face_shortest_repeat_degrees": 30.5, "k_mesh": [4, 1, 1], "electron_barrier_with_HSE06_edges_eV": 0.17, "ceramic_HSE06_gap_on_its_mesh_eV": 4.26, "barrier_range_over_the_middle_atoms_eV": 0.7, "barrier_definition": "The bulk's HSE06 conduction edge, lined up on the electrostatic potential at the slab's middle atoms, less the slab's r²SCAN+rVV10 Fermi level. The range is the span of those atoms' line-ups. That span is between single sites of a thin, relaxed slab, and isn't the mean's error. In 173 test designs the innermost atoms alone moved the mean by at most about 0.25 eV.", "bulk_HSE06_and_r2SCAN_edges_seconds_on_16_CPUs": 66, "crystals": ["Ga₂O₃ is indexed in C2/m, with a = 12.210 Å, b = 3.032 Å, c = 5.794 Å, β = 103.8°, as DFT relaxed it."], "structure_relaxed_by_PET_MAD": {"cell_angstrom": [[-6.065, 0.0, 0.0], [-3.032, -23.177, 0.0], [0.0, 0.0, 32.733]], "elements": ["O", "O", "O", "O", "O", "O", "O", "O", "O", "O", "O", "O", "O", "O", "O", "O", "Ga", "Ga", "Ga", "Ga", "Ga", "Ga", "Ga", "Ga", "Ga", "Ga", "Ga", "Ga", "Ga", "Ga", "Ga", "Ga", "O", "O", "O", "O", "O", "O", "O", "O", "O", "O", "O", "O", "O", "O", "O", "O", "Ga", "Ga", "Ga", "Ga", "Ga", "Ga", "Ga", "Ga", "Ga", "Ga", "Ga", "Ga", "Ga", "Ga", "Ga", "Ga", "O", "O", "O", "O", "O", "O", "O", "O", "O", "O", "O", "O", "O", "O", "O", "O", "O", "O", "O", "O", "O", "O", "O", "O", "O", "O", "O", "O", "O", "O", "O", "O", "Ga", "Ga", "Ga", "Ga", "Ga", "Ga", "Ga", "Ga", "Ga", "Ga", "Ga", "Ga", "Ga", "Ga", "Ga", "Ga", "O", "O", "O", "O", "O", "O", "O", "O", "O", "O", "O", "O", "O", "O", "O", "O", "Ga", "Ga", "Ga", "Ga", "Ga", "Ga", "Ga", "Ga", "Ga", "Ga", "Ga", "Ga", "Ga", "Ga", "Ga", "Ga", "O", "O", "O", "O", "O", "O", "O", "O", "O", "O", "O", "O", "O", "O", "O", "O", "La", "La", "La", "La", "La", "La", "La", "La", "La", "La", "La", "La", "La", "La", "La", "La", "La", "La", "La", "La", "La", "La", "La", "La", "La", "La", "La", "La", "La", "La", "La", "La", "La", "La", "La", "La", "La", "La", "La", "La", "La", "La", "La", "La", "La", "La", "La", "La", "La", "La", "La", "La"], "positions_angstrom": [[-6.066, -11.76, 5.5], [-6.066, -5.966, 5.5], [-6.066, -0.172, 5.5], [-3.034, -11.76, 5.5], [-3.034, -5.966, 5.5], [-3.034, -0.172, 5.5], [-6.066, -17.555, 5.5], [-3.034, -17.555, 5.5], [-6.063, -14.27, 5.521], [-6.063, -8.475, 5.521], [-6.063, -2.681, 5.521], [-3.031, -14.27, 5.521], [-3.031, -8.475, 5.521], [-3.031, -2.681, 5.521], [-6.063, -20.064, 5.521], [-3.031, -20.064, 5.521], [-4.549, -13.012, 5.765], [-4.549, -7.218, 5.765], [-4.549, -1.424, 5.765], [-7.582, -13.012, 5.765], [-1.517, -7.218, 5.765], [-1.517, -1.424, 5.765], [-4.549, -18.806, 5.765], [-7.582, -18.806, 5.765], [-6.063, -15.917, 6.404], [-6.063, -10.123, 6.404], [-6.063, -4.329, 6.404], [-3.031, -15.917, 6.404], [-3.031, -10.123, 6.404], [-3.031, -4.329, 6.404], [-6.063, -21.711, 6.404], [-3.031, -21.711, 6.404], [-4.548, -15.926, 7.475], [-4.548, -10.132, 7.475], [-4.548, -4.338, 7.475], [-7.58, -15.926, 7.475], [-1.515, -10.132, 7.475], [-1.515, -4.338, 7.475], [-4.548, -21.721, 7.475], [-7.58, -21.721, 7.475], [-4.548, -12.98, 7.658], [-4.548, -7.186, 7.658], [-4.548, -1.391, 7.658], [-7.58, -12.98, 7.658], [-1.515, -7.186, 7.658], [-1.515, -1.391, 7.658], [-4.548, -18.774, 7.658], [-7.58, -18.774, 7.658], [-6.064, -13.016, 8.669], [-6.064, -7.222, 8.669], [-6.064, -1.428, 8.669], [-3.032, -13.016, 8.669], [-3.032, -7.222, 8.669], [-3.032, -1.428, 8.669], [-6.064, -18.81, 8.669], [-3.032, -18.81, 8.669], [-4.548, -15.827, 9.451], [-4.548, -10.033, 9.451], [-4.548, -4.239, 9.451], [-7.581, -15.827, 9.451], [-1.516, -10.033, 9.451], [-1.516, -4.239, 9.451], [-4.548, -21.621, 9.451], [-7.581, -21.621, 9.451], [-6.064, -14.619, 9.529], [-6.064, -8.825, 9.529], [-6.064, -3.031, 9.529], [-3.032, -14.619, 9.529], [-3.032, -8.825, 9.529], [-3.032, -3.031, 9.529], [-6.064, -20.413, 9.529], [-3.032, -20.413, 9.529], [-6.064, -17.225, 9.618], [-6.064, -11.43, 9.618], [-6.064, -5.636, 9.618], [-3.032, -17.225, 9.618], [-3.032, -11.43, 9.618], [-3.032, -5.636, 9.618], [-6.064, -23.019, 9.618], [-3.032, -23.019, 9.618], [-4.549, -16.055, 11.493], [-4.55, -10.26, 11.487], [-4.549, -4.462, 11.5], [-7.583, -16.044, 11.489], [-1.516, -10.262, 11.483], [-1.516, -4.469, 11.503], [-4.55, -21.843, 11.488], [-7.58, -21.853, 11.493], [-4.55, -12.881, 11.583], [-4.551, -7.093, 11.576], [-4.55, -1.284, 11.603], [-7.584, -12.896, 11.571], [-1.516, -7.075, 11.59], [-1.517, -1.297, 11.596], [-4.551, -18.671, 11.592], [-7.581, -18.672, 11.573], [-6.072, -11.669, 11.572], [-6.058, -5.863, 11.592], [-6.072, -0.073, 11.591], [-3.03, -11.668, 11.571], [-3.041, -5.865, 11.592], [-3.027, -0.074, 11.591], [-6.07, -17.452, 11.582], [-3.031, -17.454, 11.581], [-4.55, -14.48, 12.469], [-4.555, -8.688, 12.484], [-4.55, -2.884, 12.494], [-7.591, -14.479, 12.503], [-1.513, -8.683, 12.455], [-1.515, -2.898, 12.495], [-4.554, -20.27, 12.487], [-7.577, -20.271, 12.458], [-6.056, -14.489, 13.571], [-6.08, -8.694, 13.567], [-6.064, -2.908, 13.579], [-3.054, -14.486, 13.587], [-3.021, -8.691, 13.55], [-3.033, -2.906, 13.574], [-6.079, -20.289, 13.567], [-3.021, -20.294, 13.549], [-6.082, -17.323, 13.528], [-6.074, -11.546, 13.508], [-6.046, -5.775, 13.552], [-3.016, -17.312, 13.524], [-3.022, -11.555, 13.506], [-3.05, -5.772, 13.55], [-6.046, -23.11, 13.547], [-3.052, -23.114, 13.546], [-4.548, -17.252, 14.493], [-4.547, -11.679, 14.476], [-4.547, -5.764, 14.591], [-7.583, -17.416, 14.555], [-1.516, -11.499, 14.52], [-1.516, -5.866, 14.519], [-4.549, -23.176, 14.584], [-7.581, -23.077, 14.514], [-6.099, -14.466, 15.516], [-6.062, -8.711, 15.518], [-6.076, -2.883, 15.525], [-3.035, -14.464, 15.55], [-3.059, -8.7, 15.485], [-3.045, -2.887, 15.516], [-6.06, -20.231, 15.516], [-3.056, -20.254, 15.482], [-4.566, -13.09, 15.69], [-4.541, -7.318, 15.605], [-4.542, -1.477, 15.514], [-7.574, -13.057, 15.521], [-1.528, -7.32, 15.704], [-1.514, -1.534, 15.629], [-4.526, -18.839, 15.46], [-7.591, -18.916, 15.65], [-4.562, -15.842, 15.717], [-4.526, -10.109, 15.473], [-4.536, -4.24, 15.66], [-7.573, -15.869, 15.58], [-1.523, -10.047, 15.681], [-1.512, -4.298, 15.538], [-4.537, -21.634, 15.62], [-7.591, -21.642, 15.726], [-7.66, -12.658, 17.906], [-10.665, -10.72, 17.775], [-7.632, -8.89, 18.263], [-7.664, -16.076, 18.011], [-10.687, -14.475, 18.282], [-7.637, -19.887, 18.249], [-10.659, -18.236, 17.785], [-7.645, -23.789, 17.804], [-10.746, -21.584, 18.089], [-13.752, -27.163, 18.234], [-10.725, -24.919, 18.218], [-13.774, -30.546, 18.106], [-10.674, -28.283, 17.829], [-8.5, -12.765, 20.845], [-5.397, -10.846, 20.713], [-8.746, -9.295, 21.132], [-8.634, -16.408, 20.907], [-5.753, -14.272, 21.154], [-8.761, -19.712, 21.121], [-11.607, -17.918, 20.783], [-8.342, -23.216, 20.728], [-11.638, -21.675, 21.001], [-8.637, -26.712, 21.023], [-11.647, -25.358, 21.011], [-8.6, -30.378, 21.027], [-11.398, -28.884, 20.759], [-10.979, -12.656, 24.213], [-7.946, -10.874, 24.213], [-4.914, -9.091, 24.213], [-10.979, -16.222, 24.213], [-7.946, -14.439, 24.213], [-10.979, -19.788, 24.213], [-7.946, -18.005, 24.213], [-10.979, -23.353, 24.213], [-7.946, -21.57, 24.213], [-10.979, -26.919, 24.213], [-7.946, -25.136, 24.213], [-10.979, -30.485, 24.213], [-7.946, -28.702, 24.213], [-6.936, -12.656, 27.233], [-9.968, -10.874, 27.233], [-6.936, -9.091, 27.233], [-6.936, -16.222, 27.233], [-9.968, -14.439, 27.233], [-6.936, -19.788, 27.233], [-9.968, -18.005, 27.233], [-6.936, -23.353, 27.233], [-9.968, -21.57, 27.233], [-13.0, -26.919, 27.233], [-9.968, -25.136, 27.233], [-13.0, -30.485, 27.233], [-9.968, -28.702, 27.233]]}, "structure_relaxed_by_DFT": {"cell_angstrom": [[-6.065, 0.0, 0.0], [-3.032, -23.177, 0.0], [0.0, 0.0, 32.733]], "elements": ["O", "O", "O", "O", "O", "O", "O", "O", "O", "O", "O", "O", "O", "O", "O", "O", "Ga", "Ga", "Ga", "Ga", "Ga", "Ga", "Ga", "Ga", "Ga", "Ga", "Ga", "Ga", "Ga", "Ga", "Ga", "Ga", "O", "O", "O", "O", "O", "O", "O", "O", "O", "O", "O", "O", "O", "O", "O", "O", "Ga", "Ga", "Ga", "Ga", "Ga", "Ga", "Ga", "Ga", "Ga", "Ga", "Ga", "Ga", "Ga", "Ga", "Ga", "Ga", "O", "O", "O", "O", "O", "O", "O", "O", "O", "O", "O", "O", "O", "O", "O", "O", "O", "O", "O", "O", "O", "O", "O", "O", "O", "O", "O", "O", "O", "O", "O", "O", "Ga", "Ga", "Ga", "Ga", "Ga", "Ga", "Ga", "Ga", "Ga", "Ga", "Ga", "Ga", "Ga", "Ga", "Ga", "Ga", "O", "O", "O", "O", "O", "O", "O", "O", "O", "O", "O", "O", "O", "O", "O", "O", "Ga", "Ga", "Ga", "Ga", "Ga", "Ga", "Ga", "Ga", "Ga", "Ga", "Ga", "Ga", "Ga", "Ga", "Ga", "Ga", "O", "O", "O", "O", "O", "O", "O", "O", "O", "O", "O", "O", "O", "O", "O", "O", "La", "La", "La", "La", "La", "La", "La", "La", "La", "La", "La", "La", "La", "La", "La", "La", "La", "La", "La", "La", "La", "La", "La", "La", "La", "La", "La", "La", "La", "La", "La", "La", "La", "La", "La", "La", "La", "La", "La", "La", "La", "La", "La", "La", "La", "La", "La", "La", "La", "La", "La", "La"], "positions_angstrom": [[-6.066, -11.76, 5.5], [-6.066, -5.966, 5.5], [-6.066, -0.172, 5.5], [-3.034, -11.76, 5.5], [-3.034, -5.966, 5.5], [-3.034, -0.172, 5.5], [-6.066, -17.555, 5.5], [-3.034, -17.555, 5.5], [-6.063, -14.27, 5.521], [-6.063, -8.475, 5.521], [-6.063, -2.681, 5.521], [-3.031, -14.27, 5.521], [-3.031, -8.475, 5.521], [-3.031, -2.681, 5.521], [-6.063, -20.064, 5.521], [-3.031, -20.064, 5.521], [-4.549, -13.012, 5.765], [-4.549, -7.218, 5.765], [-4.549, -1.424, 5.765], [-7.582, -13.012, 5.765], [-1.517, -7.218, 5.765], [-1.517, -1.424, 5.765], [-4.549, -18.806, 5.765], [-7.582, -18.806, 5.765], [-6.063, -15.917, 6.404], [-6.063, -10.123, 6.404], [-6.063, -4.329, 6.404], [-3.031, -15.917, 6.404], [-3.031, -10.123, 6.404], [-3.031, -4.329, 6.404], [-6.063, -21.711, 6.404], [-3.031, -21.711, 6.404], [-4.548, -15.926, 7.475], [-4.548, -10.132, 7.475], [-4.548, -4.338, 7.475], [-7.58, -15.926, 7.475], [-1.515, -10.132, 7.475], [-1.515, -4.338, 7.475], [-4.548, -21.721, 7.475], [-7.58, -21.721, 7.475], [-4.548, -12.98, 7.658], [-4.548, -7.186, 7.658], [-4.548, -1.391, 7.658], [-7.58, -12.98, 7.658], [-1.515, -7.186, 7.658], [-1.515, -1.391, 7.658], [-4.548, -18.774, 7.658], [-7.58, -18.774, 7.658], [-6.064, -13.016, 8.669], [-6.064, -7.222, 8.669], [-6.064, -1.428, 8.669], [-3.032, -13.016, 8.669], [-3.032, -7.222, 8.669], [-3.032, -1.428, 8.669], [-6.064, -18.81, 8.669], [-3.032, -18.81, 8.669], [-4.548, -15.827, 9.451], [-4.548, -10.033, 9.451], [-4.548, -4.239, 9.451], [-7.581, -15.827, 9.451], [-1.516, -10.033, 9.451], [-1.516, -4.239, 9.451], [-4.548, -21.621, 9.451], [-7.581, -21.621, 9.451], [-6.064, -14.619, 9.529], [-6.064, -8.825, 9.529], [-6.064, -3.031, 9.529], [-3.032, -14.619, 9.529], [-3.032, -8.825, 9.529], [-3.032, -3.031, 9.529], [-6.064, -20.413, 9.529], [-3.032, -20.413, 9.529], [-6.064, -17.225, 9.618], [-6.064, -11.43, 9.618], [-6.064, -5.636, 9.618], [-3.032, -17.225, 9.618], [-3.032, -11.43, 9.618], [-3.032, -5.636, 9.618], [-6.064, -23.019, 9.618], [-3.032, -23.019, 9.618], [-4.543, -16.052, 11.459], [-4.544, -10.254, 11.463], [-4.537, -4.461, 11.457], [-7.577, -16.043, 11.456], [-1.51, -10.259, 11.458], [-1.504, -4.47, 11.462], [-4.54, -21.838, 11.45], [-7.573, -21.849, 11.458], [-4.541, -12.893, 11.549], [-4.537, -7.116, 11.52], [-4.53, -1.297, 11.556], [-7.574, -12.909, 11.544], [-1.503, -7.093, 11.55], [-1.498, -1.319, 11.53], [-4.541, -18.693, 11.562], [-7.574, -18.692, 11.538], [-6.063, -11.679, 11.585], [-6.042, -5.881, 11.582], [-6.06, -0.09, 11.58], [-3.021, -11.678, 11.584], [-3.032, -5.882, 11.582], [-3.004, -0.091, 11.578], [-6.061, -17.472, 11.582], [-3.022, -17.472, 11.582], [-4.534, -14.482, 12.475], [-4.538, -8.685, 12.495], [-4.518, -2.888, 12.49], [-7.573, -14.487, 12.51], [-1.499, -8.686, 12.468], [-1.486, -2.901, 12.488], [-4.538, -20.283, 12.508], [-7.568, -20.278, 12.471], [-6.037, -14.495, 13.56], [-6.064, -8.68, 13.56], [-6.033, -2.905, 13.544], [-3.037, -14.494, 13.572], [-3.006, -8.68, 13.546], [-3.0, -2.909, 13.545], [-6.068, -20.307, 13.559], [-3.004, -20.309, 13.554], [-6.074, -17.319, 13.48], [-6.064, -11.54, 13.486], [-6.011, -5.778, 13.488], [-3.003, -17.311, 13.481], [-3.013, -11.553, 13.485], [-3.042, -5.771, 13.489], [-6.003, -23.108, 13.477], [-3.046, -23.114, 13.481], [-4.539, -17.255, 14.45], [-4.539, -11.679, 14.472], [-4.526, -5.729, 14.557], [-7.571, -17.45, 14.519], [-1.507, -11.477, 14.513], [-1.493, -5.863, 14.429], [-4.527, -23.198, 14.554], [-7.556, -23.078, 14.406], [-6.073, -14.479, 15.531], [-6.029, -8.681, 15.536], [-6.019, -2.87, 15.535], [-3.001, -14.474, 15.555], [-3.039, -8.67, 15.507], [-2.988, -2.89, 15.531], [-6.03, -20.262, 15.538], [-3.037, -20.277, 15.532], [-4.55, -13.097, 15.66], [-4.515, -7.276, 15.568], [-4.499, -1.459, 15.419], [-7.549, -13.038, 15.494], [-1.51, -7.242, 15.686], [-1.479, -1.542, 15.599], [-4.526, -18.845, 15.39], [-7.571, -18.936, 15.61], [-4.545, -15.901, 15.721], [-4.514, -10.109, 15.451], [-4.506, -4.224, 15.628], [-7.551, -15.907, 15.531], [-1.518, -10.018, 15.649], [-1.465, -4.31, 15.45], [-4.524, -21.675, 15.595], [-7.562, -21.727, 15.694], [-7.588, -12.712, 17.874], [-10.61, -10.678, 17.758], [-7.582, -8.997, 18.229], [-7.594, -16.146, 17.938], [-10.602, -14.439, 18.251], [-7.576, -19.856, 18.258], [-10.585, -18.186, 17.668], [-7.562, -23.607, 17.577], [-10.661, -21.589, 18.102], [-13.644, -26.952, 18.284], [-10.621, -25.123, 18.278], [-13.701, -30.472, 18.073], [-10.597, -28.441, 17.624], [-8.992, -12.625, 20.999], [-5.965, -10.923, 20.862], [-9.037, -9.125, 21.253], [-9.006, -16.273, 21.034], [-6.012, -14.452, 21.22], [-9.052, -19.808, 21.256], [-12.001, -18.017, 20.938], [-8.903, -23.309, 20.812], [-12.017, -21.611, 21.188], [-8.998, -26.902, 21.303], [-12.004, -25.19, 21.304], [-8.975, -30.448, 21.18], [-11.956, -28.766, 20.791], [-11.23, -12.654, 24.088], [-8.197, -10.871, 24.088], [-5.165, -9.088, 24.088], [-11.23, -16.22, 24.088], [-8.197, -14.437, 24.088], [-11.23, -19.785, 24.088], [-8.197, -18.003, 24.088], [-11.23, -23.351, 24.088], [-8.197, -21.568, 24.088], [-11.23, -26.917, 24.088], [-8.197, -25.134, 24.088], [-11.23, -30.482, 24.088], [-8.197, -28.7, 24.088], [-7.186, -12.654, 27.108], [-10.219, -10.871, 27.108], [-7.186, -9.088, 27.108], [-7.186, -16.22, 27.108], [-10.219, -14.437, 27.108], [-7.186, -19.785, 27.108], [-10.219, -18.003, 27.108], [-7.186, -23.351, 27.108], [-10.219, -21.568, 27.108], [-13.251, -26.917, 27.108], [-10.219, -25.134, 27.108], [-13.251, -30.482, 27.108], [-10.219, -28.7, 27.108]]}, "notes_on_the_results": {"warnings": ["To fit the cell, the film's area is reduced by over 5%. The metal's surface energy is that strained film's. The comparison with measurements used unstrained ones, so it doesn't test this one.", "The work to part, the contact angle and any cap on the work of adhesion are the strained film's too. A thick film or a drop would shed the strain, and its values would need a less strained cell.", "By PET-MAD's energies of known phases, these two would react, by 1.29 eV an atom. This is their contact before any new phase has grown."]}, "run_times": ["search of a film's placings with PET-MAD (212 atoms): 187 s on 16 vCPUs (AMD EPYC).", "r²SCAN+rVV10 relaxation of a slab, 5 runs (52 to 212 atoms): 165 to 1,354 s each on 16 vCPUs (AMD EPYC, Intel Xeon).", "r²SCAN+rVV10 levels of a slab (212 atoms): 227 s on 16 vCPUs (Intel Xeon).", "r²SCAN+rVV10 relaxation of a metal's crystal and slab, 4 runs (8 atoms): 21 to 53 s each on 16 vCPUs (AMD EPYC, Intel Xeon)."]}